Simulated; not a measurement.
{"conductor": "PtAl (B20)", "space_group": "P2_13 (198)", "shape": "a free-standing (111) film whose faces are the two unlike sides of one cut, with the upper ending in Pt that, as cut, lies 0.87 Å above the next layer, of Al", "atoms_in_the_bare_cut's_repeat": "Al12Pt12", "nominal_thickness_nm_at_r²SCAN's_lattice": 0.84, "series": ["The (111) films of PtAl (B20) whose faces are the two unlike sides of one cut, with the upper ending in Pt that, as cut, lies 0.87 Å above the next layer, of Al"], "about": "The ballistic conductance counts the channels that are open along the current, with the atoms at rest. It's the most that this perfect periodic structure could pass, with ideal contacts, and isn't a resistivity: a real line conducts far less once it's longer than a mean free path, and roughness can scatter its surface's states most.", "method": "Plane-wave PAW DFT in VASP, in r²SCAN, PBEsol, RPBE and PBEsol+SOC, at 450 eV, with the datasets Al and Pt, about 15 Å of vacuum and no dipole correction. The structure is r²SCAN's, and in PBEsol and RPBE it's scaled evenly to that method's own bulk volume, without being relaxed again. PBEsol+SOC adds spin–orbit coupling to PBEsol's converged potential, without further self-consistency. The self-consistent run, which gives the work function, has a Gaussian smearing of 0.06 eV, and k-points that span 60 Å or more. In its fixed potential we took the bands and their slopes at 56 k-points in r²SCAN. Our own script then continued each level linearly across its cell of that mesh, found the chemical potential at 300 K, and averaged the number of open channels over the electrons' energies. The bulk's values are calculated likewise, along the same direction. The nominal thickness is that of a layer that holds the conductor's atoms at the bulk's mean volume for an atom. The excess energy is at 0 K, over as much of the bulk crystal as its atoms make. 1 fΩ m² is 10⁻¹⁵ Ω m², and one quantum is 77.5 µS.", "structure_found_by": "It's a flat cut through the crystal. It keeps r²SCAN's bulk lattice along its plane, in the shortest repeat. PBEsol relaxed all its atoms, both as cut and from a shaken start with no symmetry. The shaken one ended no lower, to within 8 meV, so r²SCAN then relaxed the other. Longer repeats and other packings weren't searched, so it needn't be the lowest form, and a real film might reconstruct or break up. r²SCAN's relaxation has 0.1 eV of smearing, and k-points that span 40 Å or more. With those it also tried a start with parallel moments and one with mixed signs. No moment of 0.1 μB stayed that lowers the cell by 3 meV, so the final runs start with no spin.", "tests": "Our sums gave free electrons' exact conductance within 1% in one, two and three dimensions, but they can miscount at a node or a small gap, usually upwards, unless the mesh there is very fine. Several metals' bulk conductances are within about 1% of those that a second code, our DFT code, gave by another method, and CoSi's and CuAl2's within 3%. A finer mesh moved most tested bulks' by at most about 1%. In seven films, of Cu, Ru, Mo, NiAl, MoP, CoSi and NbAs, a cutoff of 600 eV, 5 Å more vacuum, denser k-points or a finer mesh for the bands moved r²SCAN's conductance by at most 1.1%, its excess energy by 0.4% and its work function by 0.03 eV (0.7%). ", "lab_check": "The conductance hasn't been checked against measurements. The work functions missed our check, on 24 clean faces of ten elements, in films of 1.5 nm or more, against Derry, Kern and Worth's recommended values (as arXiv:1902.07811 quotes them). On average r²SCAN's were 0.28 eV (5.9%) off, PBEsol's 0.20 eV (4.2%) and RPBE's 0.41 eV (8.7%), mostly too low, where our mark was 5%. Their changes between faces were 38 to 43% off, against a mark of 35%, though about 89% had the right sign.", "results": {"r²SCAN": {"ballistic_conductance_along": {"[10-1]": {"in_quanta_of_2e2_over_h_per_nm_of_width": 3.51, "per_area_of_the_cross_section_per_fOhm_m2": 0.322, "the_bulk's_per_fOhm_m2": 0.196, "over_the_bulk's": 1.64, "quanta_with_the_chemical_potential_shifted_by_eV": {"-0.2": 3.79, "-0.1": 3.75, "+0.1": 2.13, "+0.2": 1.93}}, "[1-21]": {"in_quanta_of_2e2_over_h_per_nm_of_width": 3.47, "per_area_of_the_cross_section_per_fOhm_m2": 0.319, "the_bulk's_per_fOhm_m2": 0.2, "over_the_bulk's": 1.59, "quanta_with_the_chemical_potential_shifted_by_eV": {"-0.2": 3.7, "-0.1": 3.69, "+0.1": 2.15, "+0.2": 1.97}}}, "density_of_states_at_the_chemical_potential_per_eV_and_atom_of_the_conductor": 0.386, "the_bulk's_density_of_states": 0.136, "mean_of_the_two_faces'_work_functions_eV": 4.71, "excess_energy_eV_per_atom": 0.432, "excess_energy_per_nominal_surface_J_m2": 2.02}, "PBEsol": {"lengths_scaled_by": 0.9981, "ballistic_conductance_along": {"[10-1]": {"in_quanta_of_2e2_over_h_per_nm_of_width": 3.37, "per_area_of_the_cross_section_per_fOhm_m2": 0.31, "the_bulk's_per_fOhm_m2": 0.203, "over_the_bulk's": 1.53, "quanta_with_the_chemical_potential_shifted_by_eV": {"-0.2": 3.88, "-0.1": 3.59, "+0.1": 2.14, "+0.2": 2.44}}, "[1-21]": {"in_quanta_of_2e2_over_h_per_nm_of_width": 3.33, "per_area_of_the_cross_section_per_fOhm_m2": 0.306, "the_bulk's_per_fOhm_m2": 0.207, "over_the_bulk's": 1.48, "quanta_with_the_chemical_potential_shifted_by_eV": {"-0.2": 3.8, "-0.1": 3.55, "+0.1": 2.15, "+0.2": 2.45}}}, "density_of_states_at_the_chemical_potential_per_eV_and_atom_of_the_conductor": 0.403, "the_bulk's_density_of_states": 0.149, "mean_of_the_two_faces'_work_functions_eV": 4.72, "excess_energy_eV_per_atom": 0.448, "excess_energy_per_nominal_surface_J_m2": 2.1}, "RPBE": {"lengths_scaled_by": 1.0133, "ballistic_conductance_along": {"[10-1]": {"in_quanta_of_2e2_over_h_per_nm_of_width": 3.39, "per_area_of_the_cross_section_per_fOhm_m2": 0.307, "the_bulk's_per_fOhm_m2": 0.226, "over_the_bulk's": 1.36, "quanta_with_the_chemical_potential_shifted_by_eV": {"-0.2": 3.91, "-0.1": 3.47, "+0.1": 2.12, "+0.2": 2.51}}, "[1-21]": {"in_quanta_of_2e2_over_h_per_nm_of_width": 3.33, "per_area_of_the_cross_section_per_fOhm_m2": 0.301, "the_bulk's_per_fOhm_m2": 0.231, "over_the_bulk's": 1.3, "quanta_with_the_chemical_potential_shifted_by_eV": {"-0.2": 3.8, "-0.1": 3.43, "+0.1": 2.1, "+0.2": 2.49}}}, "density_of_states_at_the_chemical_potential_per_eV_and_atom_of_the_conductor": 0.424, "the_bulk's_density_of_states": 0.185, "mean_of_the_two_faces'_work_functions_eV": 4.53, "excess_energy_eV_per_atom": 0.361, "excess_energy_per_nominal_surface_J_m2": 1.64}, "PBEsol+SOC": {"lengths_scaled_by": 0.9981, "ballistic_conductance_along": {"[10-1]": {"in_quanta_of_2e2_over_h_per_nm_of_width": 2.78, "per_area_of_the_cross_section_per_fOhm_m2": 0.255, "the_bulk's_per_fOhm_m2": 0.199, "over_the_bulk's": 1.28, "quanta_with_the_chemical_potential_shifted_by_eV": {"-0.2": 3.54, "-0.1": 3.11, "+0.1": 2.21, "+0.2": 2.24}}, "[1-21]": {"in_quanta_of_2e2_over_h_per_nm_of_width": 2.8, "per_area_of_the_cross_section_per_fOhm_m2": 0.257, "the_bulk's_per_fOhm_m2": 0.201, "over_the_bulk's": 1.28, "quanta_with_the_chemical_potential_shifted_by_eV": {"-0.2": 3.49, "-0.1": 3.12, "+0.1": 2.22, "+0.2": 2.27}}}, "density_of_states_at_the_chemical_potential_per_eV_and_atom_of_the_conductor": 0.345, "the_bulk's_density_of_states": 0.167}}, "agreement_on_the_conductance_per_area": {"[10-1]": {"range_across_methods_as_percent_of_their_mean": 22, "it_is": "above the bulk's in every method"}, "[1-21]": {"range_across_methods_as_percent_of_their_mean": 21, "it_is": "above the bulk's in every method"}}, "inside_the_film": {"about": "In r²SCAN. The shares of the conductance along [10-1] weigh each state by its projections on the atoms' spheres, which favour d orbitals.", "layers": 12, "spacings_of_the_top_layers_in_the_bulk_and_here_A": [[0.87, 0.597], [0.875, 0.826], [0.88, 0.962]], "percent_of_the_conductance_by_layer_from_the_top": [["Pt", 7.1], ["Al3", 4.7], ["Pt3", 23.1], ["Al", 0.7], ["Pt", 7.8], ["Al3", 2.9], ["Pt3", 17.4], ["Al", 0.9], ["Pt", 7.4], ["Al3", 3.6], ["Pt3", 22.2], ["Al", 2.3]]}, "structure_in_r²SCAN": {"repeat_A": [[6.8977, 0.0, 0.0], [3.4488, 5.9736, 0.0]], "currents'_directions": {"[10-1]": [1.0, 0.0, 0.0], "[1-21]": [0.0, -1.0, 0.0]}, "atoms_A": [["Al", 6.898, 3.982, 7.753], ["Pt", 5.156, 2.239, 8.48], ["Pt", 2.81, 0.389, 8.48], ["Pt", 2.381, 3.346, 8.48], ["Al", 8.638, 5.714, 9.153], ["Al", 7.527, 1.609, 9.153], ["Al", 4.528, 4.624, 9.153], ["Pt", 6.898, 3.982, 10.288], ["Al", 3.449, 1.991, 10.383], ["Pt", 1.699, 0.26, 11.202], ["Pt", 2.824, 4.373, 11.202], ["Pt", 5.823, 1.341, 11.202], ["Al", 5.17, 3.745, 12.121], ["Al", 7.556, 5.597, 12.121], ["Al", 7.967, 2.605, 12.121], ["Pt", 3.449, 1.991, 12.995], ["Al", 0.0, 0.0, 13.097], ["Pt", 8.607, 4.129, 14.059], ["Pt", 6.169, 2.429, 14.059], ["Pt", 5.916, 5.39, 14.059], ["Al", 1.621, 1.729, 14.884], ["Al", 4.136, 3.706, 14.884], ["Al", 4.59, 0.539, 14.884], ["Pt", 0.0, 0.0, 15.481]]}, "run_times": ["r²SCAN relaxation of a bulk crystal, in VASP, 2 runs (8 atoms): 48 to 188 s each on 16 vCPUs (AMD EPYC).", "r²SCAN bands of a bulk crystal, in VASP (8 atoms): 1,477 s on 32 vCPUs (AMD EPYC).", "PBEsol relaxation of a bulk crystal, in VASP, 2 runs (8 atoms): 23 to 57 s each on 16 vCPUs (AMD EPYC, Intel Xeon).", "PBEsol bands of a bulk crystal, in VASP (8 atoms): 867 s on 32 vCPUs (Intel Xeon).", "RPBE relaxation of a bulk crystal, in VASP, 2 runs (8 atoms): 16 to 48 s each on 16 vCPUs (Intel Xeon).", "RPBE bands of a bulk crystal, in VASP (8 atoms): 452 s on 32 vCPUs (AMD EPYC).", "PBEsol bands with spin–orbit coupling of a bulk crystal, in VASP (8 atoms): 1,218 s on 32 vCPUs (Intel Xeon).", "PBEsol relaxation of a film, in VASP, 2 runs (24 atoms): 533 to 985 s each on 32 vCPUs (AMD EPYC, Intel Xeon).", "r²SCAN relaxation of a film, in VASP (24 atoms): 390 s on 32 vCPUs (Intel Xeon).", "r²SCAN single point of a film, in VASP, 2 runs (24 atoms): 509 to 1,433 s each on 32 vCPUs (AMD EPYC, Intel Xeon).", "r²SCAN bands of a film, in VASP (24 atoms): 2,283 s on 32 vCPUs (Intel Xeon).", "r²SCAN single point of a bulk crystal, in VASP (8 atoms): 364 s on 16 vCPUs (AMD EPYC).", "PBEsol bands of a film, in VASP (24 atoms): 877 s on 32 vCPUs (Intel Xeon).", "PBEsol single point of a bulk crystal, in VASP (8 atoms): 191 s on 16 vCPUs (AMD EPYC).", "RPBE bands of a film, in VASP (24 atoms): 1,056 s on 32 vCPUs (AMD EPYC).", "RPBE single point of a bulk crystal, in VASP (8 atoms): 112 s on 16 vCPUs (AMD EPYC).", "PBEsol bands with spin–orbit coupling of a film, in VASP (24 atoms): 2,626 s on 32 vCPUs (AMD EPYC)."]}